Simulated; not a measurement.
{"step": "Si2H6* + Br* → SiH3SiH2* + HBr*", "face": "ScSi(010)", "about": "Part of a network of reactions for the thermal atomic layer deposition of ScSi on itself. The slab was cut from the crystal at rev-vdW-DF2's lattice (a = 3.975, b = 9.870, c = 3.658 Å), and is 7.6 Å thick, with its lowest 50% of atoms held and Sc and Si outermost. In rev-vdW-DF2 it had the lowest surface energy of 26 endings of 9 low-index faces that aren't polar, each in its smallest cell, at chemical potentials midway between those of the film's equilibria with its two neighbouring solids. In rev-vdW-DF2's tests of this slab with Cl, CO and an adatom, a finer k-mesh than the energies' moved an energy of adsorption by up to 0.01 eV (0.6%), a wider cell (where the site was the same) by 0.007 eV (0.3%), and more held layers by 0.02 eV (1.1%), where the percentages are of those energies' mean size. Its low work function can bring the program's warning of density in the vacuum, but 7.5 Å more vacuum moved the energies of HN(CH₃)₂, CH₃ and Br by at most 0.001 eV (0.1% of their binding).", "method": "Plane-wave PAW DFT in our DFT code. rev-vdW-DF2 made the structures and vibrations, from starts that learned potentials proposed, and r²SCAN+rVV10, optB88-vdW and RPBE are single points on those structures. optB88-vdW is close kin to rev-vdW-DF2, so their agreement shows little, and RPBE has no dispersion, so it binds large fragments too weakly. A star marks what is adsorbed. Each fragment is alone in its cell on a clean face, where a film that grows is crowded and rough. Energies are electronic, with no zero-point energy unless they say so. The slab is Sc32Si32, with its lowest 32 atoms held, in a cell of 1.16 nm² by 25 Å, with a dipole correction. Its k-mesh is 2×2 shifted for structures and 3×3 for energies, which are extrapolated from a Gaussian smearing of 0.2 eV. Each energy had a search for lower electronic states. rev-vdW-DF2's also tested for a magnet, and the other methods have spin only where it found one. Wavenumbers are with the slab held still, so by the reduced mass the stretch of a bond to one of its atoms is too low, by up to about half where that atom is much the lighter. Reactants and products are each at their lowest found, and apart, from runs that aren't among those timed here. For a metal complex that any cycle doses, a whole silane, H2, O2, O3 and N2O, that is only among the forms in which it lands from the gas. Atoms count as bonded within 1.22 times the sum of their covalent radii plus 0.1 Å, and hollows of different stacking aren't told apart.", "search": "The learned potential PET-MAD began 36 scans and 80 guesses with the bonds half made, and refined the lowest. DFT tried 1 of the lowest paths, and a lower one may exist. Moves between sites and conformers are taken to be faster than the step. One calculator jumped between all these structures, which is the likely cause of any warning on its trajectory's energy.", "known_errors": ["Against 15 barriers of small molecules on Ru, Rh, Ir and NiAl, derived from measurements (three are those of functionals that match molecular beams, one of them RPBE), the mean absolute error was 0.41 eV (46% of the mean size) in rev-vdW-DF2, 0.50 (55%) in r²SCAN+rVV10, 0.35 (39%) in optB88-vdW and 0.16 (18%) in RPBE. On average rev-vdW-DF2 put the 7 from the gas 0.56 eV (77%) too low, the 5 splittings on the surface 0.29 eV (31%) too low and the 3 recombinations 0.28 eV (22%) too high. In rev-vdW-DF2, 29 differences between them of over 0.2 eV (0.87 on average) were 58% off, and 86% had the right sign. So rev-vdW-DF2 missed our pass mark (0.2 eV and 25%, with differences under 50% off and 85% right in sign). RPBE met it. Trends between faces are barely tested. No measured case had a halogen, a precursor or a large ligand, or was on Mo or a silicide.", "A random 162 steps were searched again on PET-MAD alone, about three times as hard and from another seed. In rev-vdW-DF2 its top was over 0.1 eV lower (about 14% of a typical barrier) in 24, and that much higher in 11. Only 10 of the lower ones were converged saddles that lead to the products, and those were at most 0.5 eV lower.", "As a test of the program alone, VASP made r²SCAN+rVV10 single points on the same structures for 1099 steps of smaller fragments without spin. Its barriers differed from our DFT code's by a mean 0.004 eV (0.6% of their mean size), and by at most 0.03."], "outcome": "On the lowest proposed path DFT found no saddle, and its products relaxed straight back to the reactants. The path may rise further, so the barrier is a lower bound for it. The top is no stationary point: DFT relaxed it with its reacting coordinates held where PET-MAD's path was highest, and with springs on any other bond within the adsorbate that was about to part.", "top_above_the_reactants_eV": {"r²SCAN+rVV10": 3.25, "optB88-vdW": 3.1, "RPBE": 2.93}, "reaction_energy_eV": {"rev-vdW-DF2": 2.24, "r²SCAN+rVV10": 2.45, "optB88-vdW": 2.31, "RPBE": 2.25, "range": "0.21 eV, 9% of their mean size (0.21 eV without RPBE)", "signs": "agree"}, "rates": {"about": "By transition-state theory, at kT/h over the highest in free energy of the top and the two sides, with no tunnelling, diffusion or count of equivalent paths. Where two fragments meet, a constant is per site, and is to be multiplied by both coverages. The adsorbate's atoms vibrate harmonically on a rigid slab, with imaginary modes and those under 50 cm⁻¹ raised to that, which understates the entropy of what is loosely bound.", "forward": {"rev-vdW-DF2_zero_point_change_to_the_top_eV": -0.05, "rev-vdW-DF2_prefactor_over_the_top_at_300_°C_per_s": "3.4e+14", "log10_rate_constant_per_s": {"r²SCAN+rVV10": [-19.7, -13.6, -9.4], "optB88-vdW": [-18.1, -12.3, -8.2], "RPBE": [-16.3, -10.8, -7.0], "range_without_RPBE": [2.2, 1.8, 1.6]}}, "backward": {"rev-vdW-DF2_zero_point_change_to_the_top_eV": -0.04, "rev-vdW-DF2_prefactor_over_the_top_at_300_°C_per_s": "6.2e+13", "log10_rate_constant_per_s": {"rev-vdW-DF2": [5.6, 7.1, 8.2], "r²SCAN+rVV10": [5.6, 7.1, 8.2], "optB88-vdW": [5.8, 7.3, 8.3], "RPBE": [6.9, 8.2, 9.1], "range": [1.3, 1.1, 0.9], "range_without_RPBE": [0.2, 0.2, 0.1]}}}, "in_rev-vdW-DF2": {"apart": {"Si2H6*": "H to 1 Sc (×4); Si to 2 Sc", "Br*": "Br to 2 Sc", "HBr*": "Br to 2 Sc", "SiH3SiH2*": "Si to 2 Sc (×2); H to 1 Sc (×3)"}, "along_the_path": {"before": {"eV_against_the_top_on_the_structures_mesh": -2.1, "parting_Si5–H7_Å": 1.53, "forming_H7–Br9_Å": 3.18, "bonded": "Si to 1 Sc (×2); H to 1 Sc (×2); Br to 2 Sc"}, "top": {"eV_against_the_top_on_the_structures_mesh": 0.0, "parting_Si5–H7_Å": 3.23, "forming_H7–Br9_Å": 1.44, "bonded": "Si to 1 Sc (×2); H to 1 Sc (×3); Br to 1 Sc"}}, "at_the_top": {"bonds_to_the_slab_Å": {"Si1–Sc(s)": [2.91], "H3–Sc(s)": [2.29], "H4–Sc(s)": [2.26], "Si5–Sc(s)": [2.79], "H8–Sc(s)": [2.16], "Br9–Sc(s)": [2.86]}, "own_bonds_Å": {"Si1–H2": 1.5, "Si1–H3": 1.55, "Si1–H4": 1.54, "Si1–Si5": 2.35, "Si5–H6": 1.51, "Si5–H8": 1.58, "H7–Br9": 1.44}, "bader_charge_e": -0.92, "bader_charges_e": {"Si1": 1.49, "H2": -0.64, "H3": -0.69, "H4": -0.7, "Si5": 1.0, "H6": -0.64, "H7": 0.14, "H8": -0.67, "Br9": -0.22}, "work_function_eV": {"clean": 2.93, "with_it": 3.34}, "d_band_centre_of_the_bonded_atoms_when_clean_eV": 1.38, "largest_move_of_a_slab_atom_Å": 0.16, "wavenumbers_cm-1": "199i 144i 30 51 80 83 102 130 156 172 277 332 393 443 504 610 645 814 895 995 1046 1633 1818 1872 2040 2105 2345", "structure_Å": "Si1 0.00 0.00 2.89; H2 0.57 0.59 4.15; H3 1.22 -0.28 1.99; H4 -0.52 1.23 2.13; Si5 -1.63 -1.69 2.90; H6 -1.23 -2.52 4.10; H7 -4.48 -0.21 3.14; H8 -0.85 -2.56 1.83; Br9 -5.55 0.71 2.85; Sc(s) 0.41 0.77 0.12; Sc(s) -2.06 -1.94 0.16; Sc(s) -5.02 0.78 0.04"}}, "run_times": ["a search for a fragment's poses with the learned potential PET-MAD (72 atoms): 265 s on 16 vCPUs (AMD EPYC).", "a search for a step's saddles with the learned potential PET-MAD (73 atoms): 951 s on 16 vCPUs (AMD EPYC).", "rev-vdW-DF2 search for a saddle and its ends in our DFT code, with the learned potential PET-MAD choosing the steps (73 atoms): 1,257 s on 16 vCPUs (Intel Xeon).", "rev-vdW-DF2 relaxation of a slab in our DFT code (64 atoms): 66 s on 16 vCPUs (Intel Xeon).", "rev-vdW-DF2 single point on a slab in our DFT code, with a search for lower electronic states, 3 runs (64 to 73 atoms): 26 to 266 s each on 16 vCPUs (AMD EPYC, Intel Xeon).", "r²SCAN+rVV10 single point on a slab in our DFT code, with a search for lower electronic states, 2 runs (64 to 73 atoms): 99 to 120 s each on 16 vCPUs (AMD EPYC).", "optB88-vdW single point on a slab in our DFT code, with a search for lower electronic states, 2 runs (64 to 73 atoms): 34 to 47 s each on 16 vCPUs (AMD EPYC).", "RPBE single point on a slab in our DFT code, with a search for lower electronic states, 2 runs (64 to 73 atoms): 31 to 48 s each on 16 vCPUs (AMD EPYC, Intel Xeon).", "rev-vdW-DF2 force constants of an adsorbate by finite differences in our DFT code, 2 runs (73 atoms): 171 to 1,032 s each on 16 vCPUs (AMD EPYC, Intel Xeon)."]}